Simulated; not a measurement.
{"formula": "La3AsS2", "space_group": "Immm", "property": "optical response and colour of a metal", "method": {"name": "r²SCAN+rVV10", "program": "dft", "known_error": "In our tests on 21 metals, its reflectance near 633 nm missed the measured one by 4 percentage points in the median, but by 19 to 28 in copper, TiN and AuAl₂, and in an earlier test by 38 in VN."}, "notes": ["The spectrum is that of independent particles, without local fields or spin–orbit coupling. The free electrons' damping isn't calculated, but taken as 0.1 eV. The transitions between bands are smeared by 0.1 eV, and their lifetimes, which would smooth peaks and dips, are left out.", "A reflectance is a flat surface's at normal incidence, and the colour is that of its mirror reflection in daylight. They and ε are means over polarisations. The film is free-standing and has that mean ε, and the sunlight is AM1.5G. The sphere is far smaller than the wavelength, and a value for a range is a mean over photon energy. The dip is the lowest clear local minimum from 390 to 750 nm, and its place is only rough.", "r²SCAN+rVV10 misplaces the f levels of La, so the transitions from or to them are unreliable.", "The lowest plasmon is taken as the first energy at which ε₁ rises through zero with an ε₂ under 2, or under 5 if that zero is sharp. The strongest peak of energy loss can lie far higher."], "structure": {"cell": {"a": 4.231, "b": 5.976, "c": 12.645}, "sites": [["La", "2a", 0, 0, 0], ["La", "4i", 0, 0, 0.3315], ["As", "2d", 0.5, 0, 0.5], ["S", "4j", 0.5, 0, 0.1655]], "relaxed_in": "r²SCAN+rVV10", "starting_structure": "a calculated one from the Alexandria database"}, "values": {"unscreened_plasma_energy_of_free_electrons_eV": 4.79, "least_unscreened_plasma_energy_over_polarisations_eV": 4.64, "polarisation_of_plasmon_and_onset": "none, as they are those of the mean ε", "lowest_plasmon_eV": 1.74, "interband_onset_eV": null, "width_of_clear_window_above_plasmon_eV": 0.09, "reflectance_percent": {"450 nm": 24, "550 nm": 18, "633 nm": 8, "650 nm": 7}, "permittivity_at_633_nm": {"ε1": 2.2, "ε2": 1.5}, "dip_in_reflectance": {"wavelength_nm": 660, "reflectance_percent": 7}, "interband_ε2": {"0.5 eV": 5.2, "0.75 eV": 1.4, "1 eV": 0.81, "1.25 eV": 0.71, "1.5 eV": 0.63, "2 eV": 1.2, "3 eV": 4.3, "5 eV": 5.4}, "colour_CIELAB": {"L*": 47, "a*": -12, "b*": -14, "C*": 18}, "sunlight_absorbed_by_an_opaque_piece_percent": 51, "daylight_through_a_10_nm_film_percent": 74, "width_of_hyperbolic_range_eV": 0.0, "absorption_of_a_small_sphere_in_water_um2_per_um3": {"400 to 700 nm": 13, "700 to 1350 nm": 30}, "mean_interband_ε2_from_800_to_2500_nm": 1.3}, "ground_state": {"method": "r²SCAN+rVV10", "program": "dft", "energy_above_hull_meV_per_atom": 0, "magnetic_order": "none"}, "notes_on_the_results": {"notes": ["The free electrons' plasma energy is 4.79 eV (4.8 along a, 4.9 along b and 4.6 along c). With the transitions between bands, the lowest plasmon lies at 1.74 eV, where the mean ε₁ rises through zero and ε₂, with the free electrons' part, is 1.3. By axis, the lowest plasmons are: 1.74 eV along a, 1.72 eV along b and 1.75 eV along c.", "Up to 8 eV, the mean ε₂ of the transitions between bands has local peaks of 4.8 at 2.8 eV, 6.7 at 4.5 eV and 8.9 at 6.1 eV. It is already over 1 at 0.3 eV, the lowest energy that is looked at, so no onset is given. But it falls under 1 higher up. Counting only energies below 5 eV, it stays there longest from 0.86 eV, and that stretch ends at 1.83 eV. It stays under 1 from the plasmon up to 1.83 eV, which is a clear window of 0.09 eV, less than the transitions are smeared by.", "Between 0.5 and 5 eV, a small sphere of it in water absorbs with its most prominent peak at 1.50 eV, where its cross-section for each volume is 120 μm² per μm³ and ε is −3.5 + 1.2i for the polarisation that absorbs most. The sphere's plasmon needs ε₁ near −3.5 and a small ε₂.", "From 6.86 eV to 7.10 eV, ε₁ is negative for one polarisation and positive for another, and that is the widest of several such stretches. But to count as hyperbolic it has to be larger in size than ε₂ in both, and no such range is 0.05 eV wide. Within that stretch it comes nearest at 7.00 eV, where ε is 0.37 + 6.9i along a, −0.34 + 7.5i along b and −0.35 + 6.7i along c."]}, "run_times": {"this_property": ["r²SCAN+rVV10 single point with independent-particle optics (6 atoms, 432 k-points, 81 empty bands, k·p interpolation between the k-points): 39 min on 4 vCPUs (AMD EPYC)."]}}